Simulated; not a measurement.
{"formula": "Pt2MnGa", "space_group": "I4/mmm", "property": "magnetocrystalline anisotropy and orbital moments", "method": {"name": "r²SCAN with spin–orbit coupling, in the projected form, by second variation, summed by tetrahedra", "program": "dft", "known_error": "On 20 ferromagnetic metals in our tests, given their measured structures and orders, it had the measured easy direction for 16 and the anisotropy constant within a factor of two for 10, but another order can reverse its sign. r²SCAN has no unique form for spins that can tilt. On 60 random magnets with small cells, in the DFT code but with smearing, older PAW data and coarser k-meshes, the spin–orbit part in its multicollinear form, which we trust less, differed from the projected form's by a median of 21%, and had the other sign for 6. In the projected form, second variation came within 10% of self-consistent runs for 56 of the 58 of those that had both."}, "notes": ["With so heavy an element, second variation can be a third off a self-consistent result.", "The anisotropy is for 0 K, and includes the dipolar energy. We haven't tested the orbital moments against measurements.", "The remaining notes are on the crystal's structure and ground state.", "r²SCAN can give a metal moments that are too large, or that the real one lacks, and can choose the wrong order."], "caution": "The crystal's structure or ground state is in some doubt; see the notes after the results.", "structure": {"cell": {"a": 4.01, "c": 7.286}, "sites": [["Pt", "4d", 0, 0.5, 0.25], ["Mn", "2a", 0, 0, 0], ["Ga", "2b", 0, 0, 0.5]], "relaxed_in": "r²SCAN", "starting_structure": "a calculated one from the Open Quantum Materials Database"}, "values": {"anisotropy_constant_MJ_per_m3": -3.53, "anisotropy_energy_meV_per_magnetic_atom": -1.3, "easy_plane_at_right_angles_to": "c", "direction_is_clear_of_the_k_point_error": true, "field_that_turns_it_out_of_the_plane_T": 10, "spin_magnetisation_T": 0.87, "orbital_moments_μB": {"spins along c": {"Pt": 0.039, "Mn": 0.045, "Ga": 0.001}, "spins along a": {"Pt": 0.023, "Mn": 0.028, "Ga": -0.002}}}, "ground_state": {"method": "r²SCAN", "program": "dft", "energy_above_hull_meV_per_atom": 31, "magnetic_order": "ferromagnetic"}, "notes_on_the_results": {"notes": ["Spin–orbit coupling is added to the collinear state by second variation. In r²SCAN the spin moments within atomic spheres are Pt 0.19, Mn 4.00, Ga −0.04 μB.", "The spins lie in the plane at right angles to c. Along c they cost 1.29 meV per magnetic atom more, so K = −3.53 MJ/m³, to within about 0.15 from the k-points and how they are summed.", "In meV per magnetic atom, the energy along a less that along c is made of −1.27 from spin–orbit coupling in second variation with smearing, −0.02 from removing the smearing and +0.00 from the dipolar fields between the atoms (without a sample's shape). Half the change in each element's spin–orbit energy is Pt −1.19, Mn −0.10, Ga −0.05. That splits what two elements cause together equally between them, and would add up to the first part if second order were exact.", "Orbital moments are means over a site's atoms, projected on orthogonalised (Löwdin) atomic orbitals, in second variation, and positive where parallel to the atom's spin.", "As a magnet it has no easy axis, and so no magnetic hardness.", "The dipolar part is summed over the spin density of the run without spin–orbit coupling. It leaves out each atom's field on itself, taking an atom to be all the points that lie nearest to it.", "In its projected form, r²SCAN sees the spin density only along the direction that is being tested, so a tilt of the spins away from that direction has no exchange field.", "The finest k-mesh has 19,683 points. The directions' energies are summed on it by tetrahedra, which have no smearing but converge more slowly with the k-mesh. The density, the spin and orbital moments and the elements' shares have a Gaussian smearing of 0.1 eV. The PAW data and the cutoff, of 627 eV, are the defaults of the DFT code.", "The remaining notes are on the crystal's structure and ground state.", "Learned potentials relaxed some other structures of this formula and put them higher, and DFT didn't calculate them, so one may still be lower."]}, "run_times": {"this_property": ["r²SCAN single point (4 atoms, 9×9×9 k-mesh, spin-polarised): 24 s on 4 vCPUs (Intel Xeon).", "NumPy and SciPy, dipolar sum over the spin density: 3 s on 4 vCPUs (Intel Xeon).", "r²SCAN single point with force-theorem magnetic anisotropy, continued from the converged state, 2 runs (4 atoms, 9×9×9 k-mesh, spin-polarised): 2.4 min (18×18×18 k-mesh for the non-self-consistent bands) and 5.0 min (27×27×27 k-mesh for the non-self-consistent bands) on 4 vCPUs (Intel Xeon).", "Together these used 31 vCPU-minutes."]}}